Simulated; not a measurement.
{"formula": "BaAgGa", "space_group": "P2_13", "property": "optical response and colour of a metal", "method": {"name": "r²SCAN", "program": "dft", "known_error": "In our tests on 21 metals, its reflectance near 633 nm missed the measured one by 4 percentage points in the median, but by 19 to 28 in copper, TiN and AuAl₂, and in an earlier test by 38 in VN."}, "notes": ["The spectrum is that of independent particles, without local fields or spin–orbit coupling. The free electrons' damping isn't calculated, but taken as 0.1 eV. The transitions between bands are smeared by 0.1 eV, and their lifetimes, which would smooth peaks and dips, are left out.", "A reflectance is a flat surface's at normal incidence, and the colour is that of its mirror reflection in daylight. They and ε are means over polarisations. The film is free-standing and has that mean ε, and the sunlight is AM1.5G. The sphere is far smaller than the wavelength, and a value for a range is a mean over photon energy.", "r²SCAN puts the filled d bands of Ag too high, so any transitions from them begin too low, in a true metal by some tenths of an eV.", "The lowest plasmon is taken as the first energy at which ε₁ rises through zero with an ε₂ under 2, or under 5 if that zero is sharp. The strongest peak of energy loss can lie far higher. Over 8 eV ε₁ often grazes zero, so the plasmon can be many eV wide, and another zero could have counted. Its energy hasn't been tested against measurement."], "structure": {"cell": {"a": 7.031}, "sites": [["Ba", "4a", 0.1179, 0.1179, 0.1179], ["Ag", "4a", 0.8394, 0.8394, 0.8394], ["Ga", "4a", 0.4161, 0.4161, 0.4161]], "relaxed_in": "r²SCAN", "starting_structure": "a calculated one from the Alexandria database"}, "values": {"unscreened_plasma_energy_of_free_electrons_eV": 1.62, "lowest_plasmon_eV": 8.91, "interband_onset_eV": null, "reflectance_percent": {"450 nm": 51, "550 nm": 57, "633 nm": 56, "650 nm": 55}, "permittivity_at_633_nm": {"ε1": -1.5, "ε2": 21}, "interband_ε2": {"0.5 eV": 58, "0.75 eV": 37, "1 eV": 28, "1.25 eV": 25, "1.5 eV": 25, "2 eV": 21, "3 eV": 9.3, "5 eV": 2.6}, "plasmonic_quality_−ε1/ε2_at_633_nm": 0.07, "colour_CIELAB": {"L*": 81, "a*": -4, "b*": 5, "C*": 6}, "sunlight_absorbed_by_an_opaque_piece_percent": 43, "daylight_through_a_10_nm_film_percent": 25, "absorption_of_a_small_sphere_in_water_um2_per_um3": {"400 to 700 nm": 21, "700 to 1350 nm": 5.2}, "mean_interband_ε2_from_800_to_2500_nm": 32}, "ground_state": {"method": "r²SCAN", "program": "dft", "energy_above_hull_meV_per_atom": 48, "magnetic_order": "none"}, "notes_on_the_results": {"notes": ["The mean ε₁ first rises through zero at 0.13 eV, but with an ε₂ of 115 that is too damped to count as a plasmon. The lowest zero that is sharp, or has little loss, is the plasmon at 8.91 eV.", "Up to 8 eV, the mean ε₂ of the transitions between bands has a local peak of 3.3 at 5.6 eV. It is already over 1 at 0.3 eV, the lowest energy that is looked at, so no onset is given. A clear window, in which it stays under 1 just above the plasmon, is looked for only where the plasmon lies under 5 eV.", "Between 0.5 and 5 eV, a small sphere of it in water absorbs with its most prominent peak at 4.80 eV, where its cross-section for each volume is 132 μm² per μm³ and ε is −1.9 + 2.9i. The sphere's plasmon needs ε₁ near −3.5 and a small ε₂."]}, "run_times": {"this_property": ["r²SCAN single point with independent-particle optics (12 atoms, 250 k-points, 200 bands, k·p interpolation between the k-points): 2.8 min on 4 vCPUs (Intel Xeon)."]}}